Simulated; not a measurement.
{"formula": "RbZnSbBr6", "space_group": "P312", "property": "band gap", "method": {"name": "HSE06, without phonons or spin–orbit coupling, but for the values that name the coupling", "program": "dft", "known_error": "In our tests on 31 oxides and halides of Zn, Cd, Ga, In, Ge, Sn or Sb, HSE06's gap was nearly always narrower than the measured one, by 0.55 eV on average."}, "notes": ["HSE06's band edges were sought on its k-mesh, at points where the ground state's bands lie at or near their edges, and where its own levels pointed to a narrower gap. So a place that symmetry doesn't fix is usually taken from those bands, and is only rough.", "The change that spin–orbit coupling makes to the gap is from HSE06 made self-consistent with it.", "Coordinates of k are in the reciprocal axes of the conventional cell."], "structure": {"cell": {"a": 7.013, "c": 7.409}, "sites": [["Rb", "1a", 0, 0, 0], ["Zn", "1d", "1/3", "2/3", 0.5], ["Sb", "1f", "2/3", "1/3", 0.5], ["Br", "6l", 0.0209, 0.3794, 0.2898]], "relaxed_in": "r²SCAN+rVV10", "starting_structure": "a calculated one from the Alexandria database"}, "values": {"band_gap_eV": 3.72, "gap_type": "direct", "valence_top_at": "near k = (0.67, −0.33, 0.2)", "conduction_bottom_at": "near k = (0.67, −0.33, 0.2)", "least_direct_gap_eV": 3.72, "band_gap_with_spin_orbit_eV": 3.39, "least_direct_gap_with_spin_orbit_eV": 3.39}, "ground_state": {"method": "r²SCAN+rVV10", "program": "dft", "energy_above_hull_meV_per_atom": 65, "band_gap_eV": 3.21, "band_gap_with_spin_orbit_eV": 2.9, "magnetic_order": "none"}, "notes_on_the_results": {"notes": ["The valence bands are as high at a point near k = (0.51, −0.26, 0.3), to within 0.01 eV."]}, "run_times": {"this_property": ["HSE06 single point with band energies, 2 runs (9 atoms, 3×3×3 k-mesh): 13 s (bands at 6 k-points) and 32 s (bands at 3 k-points) on 16 vCPUs.", "HSE06+SOC single point with band energies (9 atoms, 3×3×3 k-mesh, bands at 3 k-points): 3.7 min on 16 vCPUs (Intel Xeon).", "Together these used 72 vCPU-minutes."]}}